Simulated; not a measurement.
{"formula": "SrHf4N6", "space_group": "Cmcm", "property": "refractive index and optical absorption", "method": {"name": "r²SCAN by independent particles, moved to HSE06's gap, without excitons, local fields, phonons or spin–orbit coupling", "program": "dft", "known_error": "In our tests on 54 crystals with direct gaps over 1.2 eV, it missed the refractive index measured below the gap by 3% on average, while Abbe numbers were about a quarter too high, and absorption near the edge was often only half the measured."}, "notes": ["The onsets share the error of HSE06's gap. In our tests on 150 semiconductors to which it gave 1 to 4 eV, HSE06 missed the measured gap by 0.3 eV on average, and was up to about 1 eV too narrow in ionic ones.", "Coordinates of k are in the reciprocal axes of the conventional cell."], "caution": "Some of these results are doubtful; see the notes after them.", "values": {"refractive_index_at_long_wavelengths": 2.8, "electronic_permittivity": 7.86, "refractive_index_at_589_nm": 3.04, "refractive_index_at_589_nm_by_polarisation": {"along a": 3.19, "along b": 3.07, "along c": 2.86}, "birefringence_at_long_wavelengths": 0.2, "birefringence_at_589_nm": 0.33, "abbe_number": null, "onset_of_direct_absorption_at_1_per_μm_eV": 1.52, "onset_above_band_gap_eV": 0.13, "onset_of_direct_absorption_at_10_per_μm_eV": 2.61, "direct_absorption_at_589_nm_per_μm": 3.7, "efficiency_of_an_ideal_solar_cell_0.5_μm_thick_by_direct_absorption_percent": 27.3}, "structure": {"cell": {"a": 3.204, "b": 10.674, "c": 16.805}, "sites": [["Sr", "4c", 0, 0.1514, 0.25], ["Hf", "8f", 0, 0.1025, 0.6387], ["Hf", "8f", 0, 0.3687, 0.547], ["N", "4a", 0, 0, 0], ["N", "4c", 0, 0.8301, 0.25], ["N", "8f", 0, 0.2646, 0.0789], ["N", "8f", 0, 0.4742, 0.6491]], "relaxed_in": "r²SCAN", "starting_structure": "a calculated one from the Alexandria database"}, "ground_state": {"method": "r²SCAN", "program": "dft", "energy_above_hull_meV_per_atom": 0, "magnetic_order": "none"}, "notes_on_the_results": {"notes": ["Every transition is moved up by 0.51 eV, which makes the least direct gap 1.39 eV, as in HSE06. That is also its band gap.", "The transition across r²SCAN's least direct gap, at the zone-boundary point k = (0, 1, 0), is weak: its Kane energy 2|p|²/m is 0.20 eV, as a mean over polarisations (0.61 along a, 0.00 along b and 0.00 along c). The first transition at that point whose mean Kane energy is 1 eV or more lies 1.39 eV higher.", "Some polarisation reaches 1 per μm at 1.41 eV, and at 2.31 eV all of them do, a spread of 0.91 eV. By axis, it is first reached at 1.41 eV along a, 1.70 eV along b and 2.31 eV along c.", "Up to 8 eV, the mean ε₂, smoothed, has peaks of 3.7 at 2.8 eV, 7.7 at 4.4 eV, 8.7 at 5.3 eV and 8.1 at 6.1 eV.", "Light of 589 nm lies above the direct gap, so the index there is the real part of a complex one, which we haven't tested and which can change fast with the wavelength. The mean index rises by 0.2880 from 656 to 486 nm, for an Abbe number of 7.1, which doesn't count, since the crystal absorbs at or near those wavelengths.", "Sunlight (AM1.5G) offers 33.3 mA/cm² above the band gap of 1.39 eV, of which a film 500 nm thick on a mirror, with no reflection at its front, absorbs 27.3. With only the radiative loss of a perfect absorber with that gap, a film's efficiency would be 27.3%.", "The remaining notes are on the crystal's structure and ground state.", "At its size, the gap in r²SCAN is typically 20 to 40% too narrow, by our tests, and can be under half the real one."]}, "run_times": {"this_property": ["HSE06 single point with band energies (22 atoms, 54 k-points, bands at 3 k-points): 93 s on 16 vCPUs (AMD EPYC).", "r²SCAN single point with independent-particle optics, 2 runs (22 atoms, 225 k-points): 33 s (1 k-point for the optics, 79 empty bands) and 15 min (114 empty bands) on 16 vCPUs (AMD EPYC).", "Together these used 4.6 vCPU-hours."]}}